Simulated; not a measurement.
{"formula": "PaOSBr", "space_group": "R3m", "property": "band gap", "method": {"name": "HSE06, without phonons or spin–orbit coupling, but for the values that name the coupling", "program": "dft", "known_error": "In our three tests on gaps that end in an empty f level, HSE06 without spin–orbit coupling lay 0 to 1.1 eV above the measured optical gap."}, "notes": ["HSE06's band edges were sought on its k-mesh, at points where the ground state's bands lie at or near their edges, and where its own levels pointed to a narrower gap. So a place that symmetry doesn't fix is usually taken from those bands, and is only rough.", "The change that spin–orbit coupling makes to the gap is from HSE06 made self-consistent with it.", "Coordinates of k are in the reciprocal axes of the conventional cell.", "The remaining notes are on the crystal's structure and ground state.", "Few compounds of Pa have been made, so a missing competing phase is likelier than usual."], "values": {"band_gap_eV": 2.6, "gap_type": "indirect", "valence_top_at": "Γ", "conduction_bottom_at": "near k = (0.33, 0.35, 0.25)", "least_direct_gap_eV": 2.81, "least_direct_gap_at": "near k = (0.09, 0.09, 0)", "band_gap_with_spin_orbit_eV": 2.2, "least_direct_gap_with_spin_orbit_eV": 2.5}, "structure": {"cell": {"a": 3.829, "c": 20.625}, "sites": [["Pa", "3a", 0, 0, 0], ["O", "3a", 0, 0, 0.3235], ["S", "3a", 0, 0, 0.7462], ["Br", "3a", 0, 0, 0.5598]], "relaxed_in": "r²SCAN+rVV10", "starting_structure": "a calculated one from the Alexandria database"}, "ground_state": {"method": "r²SCAN+rVV10", "program": "dft", "energy_above_hull_meV_per_atom": 4, "band_gap_eV": 1.79, "band_gap_with_spin_orbit_eV": 1.41, "magnetic_order": "none"}, "run_times": {"this_property": ["HSE06 single point with band energies, 2 runs (4 atoms): 28 s (49 k-points, bands at 2 k-points) and 32 s (108 k-points, bands at 5 k-points) on 16 vCPUs (Intel Xeon).", "HSE06+SOC single point with band energies (4 atoms, 49 k-points, bands at 2 k-points): 43 s on 16 vCPUs (Intel Xeon).", "Together these used 27 vCPU-minutes."]}}